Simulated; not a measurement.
{"formula": "Ag3PS4", "space_group": "Pmn2_1", "property": "point defect", "of": {"defect": "Ag vacancy", "site": ["Ag", "4b", 0.2245, 0.3006, 0.4476]}, "method": {"name": "r²SCAN supercell at one k-point, searched from several starting structures in PBEsol, corrected for its size, and set against HSE06's band edges", "program": "VASP 6.6.1, with our DFT code for the band edges and the permittivity, and pydefect 0.10.1 for the correction", "known_error": "This sort of defect wasn't checked systematically, but donors' levels deeper than 0.1 eV were 0.4 eV from measured ones on average, and anion vacancies' 0.6 eV; formation energies were 0.5 eV off for Schottky and Frenkel pairs, nearly all in halides, and a like calculation of neutral oxygen vacancies was 0.8 eV off."}, "notes": ["The remaining notes are on the crystal's structure and ground state.", "r²SCAN puts Cu's and Ag's filled d levels too high, so such a compound's gap is typically 0.6 to 1.1 eV too narrow, and can close."], "structure": {"cell": {"a": 7.64, "b": 6.902, "c": 6.518}, "sites": [["Ag", "2a", 0, 0.1469, 0], ["Ag", "4b", 0.2245, 0.3006, 0.4476], ["P", "2a", 0, 0.806, 0.4711], ["S", "2a", 0, 0.0776, 0.6022], ["S", "2a", 0, 0.8084, 0.157], ["S", "4b", 0.2202, 0.6577, 0.5694]], "relaxed_in": "r²SCAN", "starting_structure": "a measured one from the Crystallography Open Database"}, "values": {"host_band_gap_eV": 2.24, "stable_charges": [0, -1], "transition_levels": [{"charges": "0/-1", "above_valence_band_eV": 0.14, "below_conduction_band_eV": 2.1, "kind": "shallow acceptor"}], "formation_energy_with_fermi_level_at_valence_band_top_eV": {"0": 0.69, "-1": 0.82}, "formation_energy_with_fermi_level_in_mid_gap_eV": -0.3, "growth_for_these_energies": {"favours_the_defect": "most", "chemical_potentials_from_elements_at_0_K_eV": {"Ag": -0.44}, "in_equilibrium_with": ["elemental S", "solid P₂S₇ from the Materials Project"]}, "opposite_growth": {"chemical_potentials_from_elements_at_0_K_eV": {"Ag": 0.0}, "in_equilibrium_with": ["elemental Ag"], "adds_to_formation_energy_eV": 0.44}}, "ground_state": {"method": "r²SCAN", "program": "our DFT code", "energy_above_hull_meV_per_atom": 0, "magnetic_order": "none"}, "notes_on_the_results": {"notes": ["Charges from +1 to −1 were calculated, in a supercell of 48 atoms whose images lie 9.5 Å apart. There, at one mean-value k-point, away from Γ, VASP relaxed seven defect structures with PBEsol, and then, with r²SCAN, the best at each charge that the defect held. A relaxation stops, often at its first step in the second functional, once it is predicted to gain under 4 meV more in the first or 8 meV in the second, and that gain is counted. One that runs out of steps may have up to 50 meV left. The size correction (after Kumagai and Oba) uses a static permittivity of 8.8 to 9.7 by axis. Of two sites it is on the one that is lowest at a charge of −1, by 0.02 eV in PBEsol. Its other charges were started only there, and on another site its levels may differ.", "Aligned by the mean electrostatic potential, HSE06's valence-band top lies 0.50 eV below r²SCAN's, and its conduction-band bottom 0.24 eV above r²SCAN's, whose gap is 1.51 eV with the supercell's settings. Unless it is said below, a deep level stays put while those edges move, so its depth changes by that edge's shift.", "The level (0/−1) is shallow: no deeper state of its hole was found by a search that began in PBEsol, and a hydrogen-like model with a calculated band mass of 0.91 free-electron masses binds it by roughly 0.14 eV.", "At a charge of −1, its 4 nearest S (at first 2.52 to 2.62 Å away) move by up to 0.2 Å inwards.", "With the Fermi level less than 1.42 eV below the conduction-band bottom its energy is below zero, so it would form until it had pushed the Fermi level back."]}, "run_times": {"this_property": ["Our DFT code, r²SCAN single point (16 atoms, 36 k-points): 15 s on 4 vCPUs (AMD EPYC).", "Our DFT code, HSE06 single point (16 atoms, 36 k-points): 75 s on 16 vCPUs (AMD EPYC).", "Our DFT code, r²SCAN single point with band energies (16 atoms, 54 k-points, bands at 4 k-points): 18 s on 4 vCPUs (AMD EPYC).", "Our DFT code, r²SCAN DFPT Γ-point phonons, permittivity and Born charges with their ground state (16 atoms, 48 k-points, further k-points of its own for the field's response): 1.9 min on 16 vCPUs (AMD EPYC).", "pydefect, finite-size charge corrections, 6 runs: 2 to 3 s each on 4 vCPUs (Intel Xeon), summing to 13 s.", "Its runs, timed or not, include those on the perfect crystal, and any on an element, but not those behind its hull of competing phases."]}}